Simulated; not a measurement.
{"formula": "Lu2Cu(SO4)2(TeO3)2", "space_group": "P-1", "property": "phonon spectrum", "method": {"name": "harmonic phonons by finite displacements in r²SCAN", "program": "The DFT code for the forces and phonopy 4.13 for the interpolation, with our own scripts for the force constants and sums", "known_error": "In our tests of r²SCAN on magnetic insulators, mostly with a U, the highest optical frequency at Γ, without any longitudinal shift, was typically 1% from the measured one and at worst 35% (17 crystals), and the entropy, which lacks the spins' part, up to 22% too low (4)."}, "notes": ["The force constants are from frozen waves at 8 distinct wavevectors, on a superlattice that is at least 10 Å across.", "The LO–TO splitting is from Born charges and ε∞ found by perturbation theory with PBEsol+U, on the crystal as relaxed in PBEsol+U, with a U of 7 eV on Cu, so the longitudinal modes and the highest frequency are less sure than the rest.", "The optical frequencies at Γ are without the shift of the longitudinal modes.", "The sums over the modes are given whether or not the crystal survives to each temperature, and leave out anharmonicity, thermal expansion and the spins' part.", "An instability between the calculated wavevectors could be missed, as could a weak one to a uniform strain.", "The Debye temperature is that of a Debye spectrum with the same mean frequency, and can lie far from the usual one, which rests on the sound waves.", "The dispersion's lines are in the reciprocal axes of the conventional cell, and run from Γ up to the wave that doubles the primitive cell. A point with * is interpolated, which is least sure for the lowest branches, and can make a real mode imaginary. At ζ = 0 the longitudinal modes have their shift for that direction.", "Wavevectors q are in the reciprocal axes of the conventional cell.", "The values leave out spin–orbit coupling.", "The remaining notes are on the crystal's structure and ground state.", "r²SCAN can choose the wrong magnetic order, or give one to a crystal that really has none."], "caution": "The crystal's structure or ground state is in some doubt; see the notes after the results.", "values": {"has_imaginary_modes": false, "highest_frequency_cm-1": 1231, "optical_frequencies_at_gamma_cm-1": [67, 70, 80, 85, 93, 105, 109, 122, 125, 128, 133, 148, 150, 154, 155, 167, 176, 184, 188, 210, 214, 217, 221, 229, 238, 253, 276, 283, 302, 321, 375, 434, 444, 447, 448, 452, 456, 468, 479, 500, 590, 593, 607, 609, 627, 639, 646, 648, 694, 716, 761, 784, 1022, 1026, 1067, 1068, 1110, 1127, 1164, 1178], "highest_longitudinal_frequency_at_gamma_cm-1": 1228, "frequencies_at_zone_boundary_cm-1": {"q = (0, 1/2, 1/2)": [22, 37, 58, 69, 73, 86, 90, 98, 106, 110, 113, 126, 127, 134, 143, 145, 156, 160, 161, 168, 182, 197, 207, 218, 224, 226, 234, 243, 259, 283, 284, 308, 324, 375, 436, 439, 444, 448, 455, 458, 469, 479, 525, 591, 596, 609, 615, 628, 637, 646, 649, 700, 716, 773, 784, 1023, 1026, 1066, 1070, 1109, 1132, 1179, 1231], "q = (0, 1/2, 0)": [28, 47, 54, 62, 75, 88, 91, 91, 99, 112, 123, 131, 131, 135, 141, 144, 154, 163, 166, 167, 181, 185, 205, 214, 219, 219, 226, 244, 263, 281, 289, 322, 328, 373, 435, 441, 443, 448, 450, 468, 470, 491, 498, 592, 592, 610, 612, 642, 644, 647, 650, 715, 724, 759, 786, 1023, 1025, 1067, 1069, 1119, 1154, 1170, 1184], "q = (1/2, 1/2, 0)": [39, 51, 71, 75, 87, 89, 94, 103, 113, 116, 118, 126, 131, 141, 143, 149, 161, 162, 178, 185, 190, 201, 219, 221, 221, 225, 228, 238, 248, 265, 275, 282, 333, 390, 438, 442, 444, 447, 451, 463, 470, 481, 503, 590, 592, 611, 614, 639, 642, 649, 670, 687, 742, 768, 778, 1020, 1020, 1085, 1091, 1122, 1151, 1162, 1165], "q = (0, 0, 1/2)": [41, 47, 49, 63, 66, 90, 92, 102, 107, 109, 118, 122, 128, 134, 146, 147, 153, 160, 162, 172, 186, 189, 210, 211, 221, 226, 238, 245, 264, 278, 288, 313, 326, 371, 434, 437, 446, 448, 450, 468, 471, 496, 496, 592, 592, 608, 609, 642, 644, 649, 655, 708, 712, 766, 792, 1023, 1026, 1066, 1068, 1112, 1137, 1178, 1201], "q = (1/2, 1/2, 1/2)": [52, 57, 62, 79, 84, 93, 94, 105, 106, 114, 117, 127, 134, 143, 146, 149, 160, 166, 177, 186, 190, 203, 216, 217, 224, 226, 230, 232, 248, 266, 273, 284, 336, 397, 434, 436, 444, 451, 453, 461, 472, 489, 495, 590, 592, 611, 612, 637, 645, 648, 654, 713, 736, 760, 780, 1019, 1021, 1083, 1089, 1129, 1137, 1164, 1172], "q = (1/2, 0, 1/2)": [57, 60, 67, 78, 82, 90, 99, 106, 108, 120, 120, 126, 133, 139, 150, 151, 160, 167, 176, 181, 186, 205, 209, 213, 223, 228, 228, 235, 255, 265, 280, 282, 332, 391, 434, 436, 445, 447, 458, 459, 477, 482, 501, 592, 592, 612, 617, 639, 645, 646, 669, 687, 743, 768, 780, 1020, 1020, 1087, 1092, 1132, 1143, 1157, 1168], "q = (1/2, 0, 0)": [59, 61, 73, 74, 86, 93, 98, 106, 109, 109, 118, 121, 139, 140, 143, 152, 158, 163, 171, 189, 192, 202, 211, 213, 223, 226, 231, 232, 257, 263, 274, 283, 337, 398, 436, 439, 446, 448, 450, 461, 464, 495, 495, 590, 593, 614, 615, 638, 643, 650, 652, 715, 736, 757, 782, 1020, 1021, 1084, 1090, 1127, 1135, 1162, 1182]}, "dispersion_cm-1": {"(ζ, 0, 0)": {"ζ = 0": [0, 0, 0, 67, 70, 80, 85, 94, 105, 110, 125, 125, 128, 133, 148, 150, 154, 155, 171, 176, 184, 196, 211, 214, 218, 221, 238, 241, 260, 276, 294, 302, 321, 375, 438, 445, 448, 452, 452, 459, 468, 479, 504, 590, 594, 609, 610, 639, 646, 648, 653, 716, 723, 766, 784, 1022, 1026, 1067, 1103, 1110, 1136, 1178, 1178], "ζ = 1/4*": [26, 42, 67, 68, 76, 85, 96, 106, 111, 116, 118, 126, 134, 136, 142, 145, 151, 160, 172, 179, 188, 192, 209, 218, 224, 226, 228, 247, 261, 274, 277, 288, 332, 387, 438, 441, 444, 449, 451, 461, 468, 489, 499, 590, 592, 612, 614, 639, 644, 645, 656, 715, 730, 762, 783, 1020, 1023, 1075, 1099, 1116, 1139, 1165, 1182], "ζ = 1/2": [59, 61, 73, 74, 86, 93, 98, 106, 109, 109, 118, 121, 139, 140, 143, 152, 158, 163, 171, 189, 192, 202, 211, 213, 223, 226, 231, 232, 257, 263, 274, 283, 337, 398, 436, 439, 446, 448, 450, 461, 464, 495, 495, 590, 593, 614, 615, 638, 643, 650, 652, 715, 736, 757, 782, 1020, 1021, 1084, 1090, 1127, 1135, 1162, 1182]}, "(0, ζ, 0)": {"ζ = 0": [0, 0, 0, 67, 77, 80, 85, 94, 105, 109, 122, 125, 133, 133, 148, 150, 154, 155, 170, 176, 184, 188, 214, 215, 221, 221, 238, 245, 256, 276, 289, 321, 331, 375, 435, 445, 447, 448, 452, 464, 468, 479, 503, 590, 593, 609, 610, 639, 646, 648, 650, 716, 726, 762, 784, 1022, 1026, 1067, 1068, 1110, 1158, 1178, 1181], "ζ = 1/4*": [18, 31, 42, 65, 67, 81, 88, 101, 104, 110, 121, 129, 130, 139, 142, 148, 153, 158, 168, 172, 183, 187, 211, 214, 217, 225, 229, 244, 259, 279, 289, 321, 330, 374, 435, 443, 445, 448, 451, 467, 468, 484, 501, 591, 593, 610, 611, 640, 644, 648, 650, 716, 725, 760, 785, 1022, 1025, 1067, 1069, 1114, 1159, 1170, 1184], "ζ = 1/2": [28, 47, 54, 62, 75, 88, 91, 91, 99, 112, 123, 131, 131, 135, 141, 144, 154, 163, 166, 167, 181, 185, 205, 214, 219, 219, 226, 244, 263, 281, 289, 322, 328, 373, 435, 441, 443, 448, 450, 468, 470, 491, 498, 592, 592, 610, 612, 642, 644, 647, 650, 715, 724, 759, 786, 1023, 1025, 1067, 1069, 1119, 1154, 1170, 1184]}, "(0, 0, ζ)": {"ζ = 0": [0, 0, 0, 67, 76, 80, 85, 94, 105, 109, 122, 125, 131, 133, 149, 150, 155, 159, 169, 176, 184, 192, 210, 214, 221, 221, 238, 249, 258, 276, 289, 313, 321, 375, 434, 445, 447, 448, 452, 464, 468, 479, 510, 590, 593, 608, 609, 638, 646, 648, 654, 702, 716, 779, 784, 1023, 1026, 1067, 1068, 1110, 1131, 1178, 1202], "ζ = 1/4*": [24, 29, 37, 63, 72, 84, 88, 100, 106, 109, 120, 127, 129, 132, 148, 148, 153, 158, 169, 173, 183, 192, 209, 214, 221, 224, 238, 248, 260, 277, 289, 312, 324, 373, 435, 441, 446, 448, 451, 468, 468, 484, 506, 591, 593, 608, 609, 640, 645, 648, 654, 704, 715, 771, 790, 1023, 1026, 1067, 1068, 1111, 1134, 1178, 1202], "ζ = 1/2": [41, 47, 49, 63, 66, 90, 92, 102, 107, 109, 118, 122, 128, 134, 146, 147, 153, 160, 162, 172, 186, 189, 210, 211, 221, 226, 238, 245, 264, 278, 288, 313, 326, 371, 434, 437, 446, 448, 450, 468, 471, 496, 496, 592, 592, 608, 609, 642, 644, 649, 655, 708, 712, 766, 792, 1023, 1026, 1066, 1068, 1112, 1137, 1178, 1201]}}, "density_of_states": {"bin_width_cm-1": 100, "percent_of_modes": [11, 23, 16, 4, 13, 4, 10, 6, 0, 0, 6, 6, 0]}, "mean_frequency_cm-1": 425, "mean_frequency_by_element_cm-1": {"Lu": 128, "Cu": 208, "Te": 183, "S": 690, "O": 479}, "debye_temperature_of_the_mean_frequency_K": 815, "widest_gap_cm-1": 227, "branch_groups": [{"branches": 33, "range_cm-1": [0, 339], "kinetic_energy_percent": {"O": 52, "Lu": 18, "Te": 16}}, {"branches": 1, "range_cm-1": [371, 398], "kinetic_energy_percent": {"O": 91}}, {"branches": 9, "range_cm-1": [432, 535], "kinetic_energy_percent": {"O": 94}}, {"branches": 2, "range_cm-1": [589, 597], "kinetic_energy_percent": {"O": 75, "S": 25}}, {"branches": 2, "range_cm-1": [607, 619], "kinetic_energy_percent": {"O": 74, "S": 26}}, {"branches": 8, "range_cm-1": [626, 792], "kinetic_energy_percent": {"O": 89}}, {"branches": 2, "range_cm-1": [1019, 1026], "kinetic_energy_percent": {"O": 99}}, {"branches": 6, "range_cm-1": [1066, 1231], "kinetic_energy_percent": {"O": 57, "S": 43}}], "zero_point_energy_meV_per_atom": 79.0, "vibrational_free_energy_meV_per_atom": {"50 K": 79, "100 K": 76, "200 K": 66, "298 K": 48, "600 K": -41, "1000 K": -211}, "vibrational_entropy_J_per_K_mol_atoms": {"50 K": 2.1, "100 K": 6.4, "200 K": 14.3, "298 K": 20.7, "600 K": 34.7, "1000 K": 46.5}, "isochoric_heat_capacity_J_per_K_mol_atoms": {"50 K": 4.0, "100 K": 8.6, "200 K": 14.2, "298 K": 17.6, "600 K": 22.1, "1000 K": 23.8}, "isochoric_specific_heat_at_298_K_J_per_g_K": 0.386, "mean_on_site_force_constant_N_per_m": {"Lu": 234, "Cu": 214, "Te": 464, "S": 1232, "O": 306}, "rms_displacement_along_one_axis_at_298_K_Å": {"Lu": 0.088, "Cu": 0.098, "Te": 0.093, "S": 0.091, "O": 0.116}, "rms_displacement_along_one_axis_at_0_K_Å": {"Lu": 0.033, "Cu": 0.043, "Te": 0.035, "S": 0.042, "O": 0.062}, "rms_displacement_by_axis_at_298_K_Å": {"Lu": {"a": 0.083, "b": 0.088, "c": 0.097}, "Cu": {"a": 0.075, "b": 0.12, "c": 0.114}, "Te": {"a": 0.079, "b": 0.099, "c": 0.092}, "S": {"a": 0.086, "b": 0.09, "c": 0.093}, "O": {"a": 0.111, "b": 0.118, "c": 0.12}}}, "structure": {"cell": {"a": 5.331, "b": 8.102, "c": 8.128, "alpha": 114.96, "beta": 105.7, "gamma": 96.92}, "sites": [["Lu", "2i", 0.3269, 0.2666, 0.4659], ["Cu", "1a", 0, 0, 0], ["Te", "2i", 0.3738, 0.7365, 0.859], ["S", "2i", 0.0924, 0.7719, 0.2717], ["O", "2i", 0.0348, 0.2549, 0.9246], ["O", "2i", 0.0584, 0.8061, 0.773], ["O", "2i", 0.1079, 0.321, 0.6759], ["O", "2i", 0.1992, 0.9745, 0.416], ["O", "2i", 0.3213, 0.6844, 0.2818], ["O", "2i", 0.3724, 0.5773, 0.6103], ["O", "2i", 0.3851, 0.0742, 0.1499]], "relaxed_in": "r²SCAN", "starting_structure": "a measured one from the Crystallography Open Database"}, "ground_state": {"method": "r²SCAN", "program": "dft", "energy_above_hull_meV_per_atom": 0, "magnetic_order": "antiferromagnetic"}, "notes_on_the_results": {"notes": ["The zone's boundary is listed only where a wave doubles the cell. The softest mode there has 44% of its kinetic energy on Te, 27% on Lu and 18% on O.", "The forces are those of its calculated antiferromagnetic order at 0 K.", "The remaining notes are on the crystal's structure and ground state.", "Without a U, the gap in r²SCAN of a compound with moments on an open d shell can be several times too narrow."]}, "run_times": {"this_property": ["r²SCAN single point, 308 runs (spin-polarised): from 55 s (42 atoms, 48 k-points) to 4.2 min (84 atoms, 24 k-points) on 16 vCPUs (Intel Xeon), summing to 10 h.", "PBEsol+U single point, 3 runs (42 atoms, spin-polarised): from 13 s (18 k-points) to 76 s (80 k-points) on 16 vCPUs (AMD EPYC), summing to 1.8 min.", "PBEsol+U search for the lowest filling of the orbitals (42 atoms, 6 k-points, spin-polarised, light settings): 33 s on 4 vCPUs (AMD EPYC).", "PBEsol+U relaxation (42 atoms, 18 k-points, spin-polarised, 8 steps): 46 s on 16 vCPUs (AMD EPYC).", "PBEsol+U single point with band energies, 2 runs (42 atoms, 80 k-points, spin-polarised): 85 s (bands at 29 k-points) and 1.9 min (bands at 96 k-points) on 16 vCPUs (AMD EPYC).", "PBEsol+U DFPT permittivity and Born charges with their ground state (42 atoms, 32 k-points, further k-points of its own for the field's response, spin-polarised): 8.0 min on 16 vCPUs (Intel Xeon).", "phonopy, phonon spectrum and thermal properties from given force constants (21 atoms): 12 s on 4 vCPUs (AMD EPYC).", "phonopy, phonon density of states from given force constants (21 atoms): 5 s on 4 vCPUs (AMD EPYC).", "phonopy, phonon dispersion from given force constants (21 atoms): 2 s on 4 vCPUs (AMD EPYC).", "Together these used 169 vCPU-hours."]}}